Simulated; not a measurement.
{"formula": "Mg2FeGe2", "space_group": "C2/m", "property": "Bader charges", "method": {"name": "r²SCAN, with Bader's analysis of the density", "program": "our DFT code", "known_error": "In our tests on over 100 crystals, our DFT code's and VASP's mean charges of an element differed by 0.01 e in the median, and by about 0.3 e at most, in perchlorates, where our DFT code's match a calculation with all the electrons."}, "notes": ["Sites are numbered by element in the order of the structure's list, and are given only where an element's atoms differ by 0.05 e or more.", "A Bader charge is not an oxidation state: in a salt it's usually smaller, and in an alloy it also counts how the atoms share the space.", "Our own script averages the atoms' charges, and gives any maximum of the density on a bond between two like atoms of a non-metal or metalloid to those atoms.", "Electrons between the atoms, as in an electride, count as an atom's unless the density has a maximum there.", "The remaining notes are on the crystal's structure and ground state.", "r²SCAN puts the magnetic metals Cr, Fe and Co too low in energy beside many of their compounds, so one that has been made can seem unstable, most of all where that element is among its competing phases.", "r²SCAN can give a metal moments that are too large, or that the real one lacks, and can choose the wrong order."], "caution": "The crystal's structure or ground state is in some doubt; see the notes after the results.", "values": {"mean_charges_e": {"Mg": 1.59, "Fe": -0.26, "Ge": -1.46}, "charges_of_unlike_sites_e": {"Ge1": -1.14, "Ge2": -1.78}, "mean_basin_volumes_Å3": {"Mg": 6.6, "Fe": 16.9, "Ge": 28.7}}, "structure": {"cell": {"a": 9.952, "b": 4.158, "c": 9.634, "beta": 118.61}, "sites": [["Mg", "4i", 0.0001, 0, 0.171], ["Mg", "4i", 0.1861, 0, 0.6015], ["Fe", "4i", 0.2784, 0, 0.1354], ["Ge", "4i", 0.3499, 0, 0.9271], ["Ge", "4i", 0.4795, 0, 0.6224]], "relaxed_in": "r²SCAN", "starting_structure": "a calculated one from the Alexandria database"}, "ground_state": {"method": "r²SCAN", "program": "our DFT code", "energy_above_hull_meV_per_atom": 125, "magnetic_order": "antiferromagnetic"}, "notes_on_the_results": {"notes": ["The remaining notes are on the crystal's structure and ground state.", "In its magnetic order, a distortion strains the crystal by up to 0.5% and shifts atoms by up to 0.03 Å, which is averaged out in the structure that is given."]}, "run_times": {"this_property": ["Our DFT code, r²SCAN single point with Bader charges (20 atoms, 270 k-points, spin-polarised): 2.3 min on 16 vCPUs (AMD EPYC)."]}}